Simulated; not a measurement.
{"series": "Loss of H from SiHₙF₄₋ₙ as a radical, in the gas", "what_changes": "the number of H ligands, n", "about": "These values are gathered from the members' own records, and the series may have further members that aren't given here. A pair of members is compared in the methods that have both. The methods disagree on it if two put it in opposite orders, each by more than any stated margin, and it's otherwise too close to tell if one is within that margin. Signs are counted likewise. A percentage is null where the mean size is within the margin. Agreement between methods doesn't show that they're right.", "quantities": [{"quantity": "the reaction's enthalpy at 298 K, in kJ/mol", "methods_and_checks": ["Single points, in Gaussian bases, on PBE0-D3(BJ) structures, with shared vibrational and spin–orbit terms. CCSD(T) is in a triple-zeta basis, with MP2's correction to quadruple zeta. A member may never have been made. The check that follows covers only the members that are marked as within it. On 36 measured main-group bond enthalpies (nearly all to H, halogens or alkyls, and none of them to Ga or In), ωB97M-V is off by a mean of 10 kJ/mol (3.1%), and passes the marks that were set beforehand."], "members": [{"member": "SiHF3", "note": "It's within the check.", "ωB97M-V": 422.1, "PBE0-D3(BJ)": 398.0, "r²SCAN-D4": 398.3, "ωB97M(2)": 419.0, "CCSD(T)": 422.7}, {"member": "SiH2F2", "note": "It's within the check.", "ωB97M-V": 403.8, "PBE0-D3(BJ)": 380.8, "r²SCAN-D4": 382.0, "ωB97M(2)": 403.5, "CCSD(T)": 405.6}, {"member": "SiH3F", "note": "It's within the check.", "ωB97M-V": 395.2, "PBE0-D3(BJ)": 372.8, "r²SCAN-D4": 374.3, "ωB97M(2)": 395.0, "CCSD(T)": 394.9}, {"member": "SiH4", "note": "It's within the check.", "ωB97M-V": 386.8, "PBE0-D3(BJ)": 365.3, "r²SCAN-D4": 366.0, "ωB97M(2)": 386.2, "CCSD(T)": 383.6}], "agreement": {"margin": 4.0, "all methods": {"on_each_member's_sign": {"agree": 4, "disagree": 0}, "on_each_pair's_order": {"agree": 6, "disagree": 0}}, "PBE0-D3(BJ) against ωB97M-V": {"on_each_member's_sign": {"agree": 4, "disagree": 0}, "on_each_pair's_order": {"agree": 6, "disagree": 0}, "mean_difference": -22.8, "mean_absolute_difference_as_percent_of_the_mean_size": 5.7, "mean_absolute_difference_in_changes_between_members_as_percent_of_their_mean_size": 7.3}, "r²SCAN-D4 against ωB97M-V": {"on_each_member's_sign": {"agree": 4, "disagree": 0}, "on_each_pair's_order": {"agree": 6, "disagree": 0}, "mean_difference": -21.8, "mean_absolute_difference_as_percent_of_the_mean_size": 5.4, "mean_absolute_difference_in_changes_between_members_as_percent_of_their_mean_size": 8.6}, "ωB97M(2) against ωB97M-V": {"on_each_member's_sign": {"agree": 4, "disagree": 0}, "on_each_pair's_order": {"agree": 6, "disagree": 0}, "mean_difference": -1.05, "mean_absolute_difference_as_percent_of_the_mean_size": 0.3, "mean_absolute_difference_in_changes_between_members_as_percent_of_their_mean_size": 7.9}, "CCSD(T) against ωB97M-V": {"on_each_member's_sign": {"agree": 4, "disagree": 0}, "on_each_pair's_order": {"agree": 6, "disagree": 0}, "mean_difference": -0.275, "mean_absolute_difference_as_percent_of_the_mean_size": 0.4, "mean_absolute_difference_in_changes_between_members_as_percent_of_their_mean_size": 13.9}}}, {"quantity": "the length of the bond that breaks, in Å", "methods_and_checks": ["Relaxed in PBE0-D3(BJ), in the DFT code. On 33 measured gas-phase bond lengths, PBE0-D3(BJ) is off by a mean of 0.009 Å (0.5%), and passes the marks that were set beforehand."], "members": [{"member": "SiHF3", "PBE0-D3(BJ)": 1.46}, {"member": "SiH2F2", "PBE0-D3(BJ)": 1.473}, {"member": "SiH3F", "PBE0-D3(BJ)": 1.481}, {"member": "SiH4", "PBE0-D3(BJ)": 1.484}]}]}